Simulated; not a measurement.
{"formula": "TlGeAsO4", "space_group": "P2_1/m", "property": "orbital make-up of the electronic states", "method": {"name": "r²SCAN+rVV10, with Löwdin's projections of the states", "program": "our DFT code", "known_error": "In our tests on 61 crystals, our DFT code and VASP agreed within 0.05 eV on a centre and 1 point on a share nine times in ten, but another choice of orbitals often changes a share by 10 to 60% of itself, and typically moves a centre by 0.1 eV, or by 0.3 for an early metal's d and 0.7 for a metal's p."}, "notes": ["Our DFT code projects the states on free atoms' orbitals, made orthogonal by Löwdin's method, and our own script averages over energy, so counts and shares are approximate.", "A shell's centre is the mean energy of the middle 80% of its filled states, over all its element's atoms, and its marks are the means around their 10% and 90% points. Its count includes its share of the bonds, so a formally empty shell has one too.", "What a shell has below the lowest energy that is counted, as in the 2s bands of N, O and F, is left out, so its count can be short.", "Energies are from the valence-band top, and states are counted down to −12 eV, or −17 for Tl 6s, Ge 4s and As 4s. A shell may have gaps between its marks, so its centre is a mean and needn't be a level. Weight in a distant band can pull a mark far out, and the centre too.", "The shares of the highest filled and the lowest empty state are means over any states that are degenerate with them. Those within 0.3 eV can differ, since a flatter band nearby can outweigh that state.", "The rest of the states lies in shells that aren't named, such as most elements' outer s, or in no orbital, as between the atoms.", "These states are calculated without spin–orbit coupling, which would split Tl 6p.", "The remaining notes are on the crystal's structure and ground state.", "The gap in r²SCAN+rVV10 is typically 20 to 30% too narrow, by our tests.", "With spin–orbit coupling a gap in r²SCAN+rVV10 is usually too narrow, so it needn't be nearer the real one than the gap without."], "values": {"filled_shells": {"Tl 6s": {"electrons_per_atom": 1.9, "centre_eV": -2.67, "lower_mark_eV": -4.7, "upper_mark_eV": -0.2}, "Tl 6p": {"electrons_per_atom": 0.6, "centre_eV": -2.32, "lower_mark_eV": -5.1, "upper_mark_eV": -0.5}, "Ge 4s": {"electrons_per_atom": 0.6, "centre_eV": -7.64, "lower_mark_eV": -10.4, "upper_mark_eV": -4.4}, "Ge 4p": {"electrons_per_atom": 1.0, "centre_eV": -4.68, "lower_mark_eV": -7.5, "upper_mark_eV": -1.9}, "As 4s": {"electrons_per_atom": 1.3, "centre_eV": -7.32, "lower_mark_eV": -10.6, "upper_mark_eV": -0.7}, "As 4p": {"electrons_per_atom": 1.7, "centre_eV": -4.27, "lower_mark_eV": -6.7, "upper_mark_eV": -0.8}, "O 2p": {"electrons_per_atom": 4.9, "centre_eV": -3.15, "lower_mark_eV": -7.0, "upper_mark_eV": -0.8}}, "shares_within_0.3_eV_of_the_valence_band_top_percent": {"O 2p": 58, "Tl 6s": 29, "As 4s": 3, "Tl 6p": 3, "As 4p": 3, "Ge 4p": 1, "the rest": 2}, "shares_within_0.3_eV_of_the_conduction_band_bottom_percent": {"Tl 6p": 50, "As 4p": 21, "O 2p": 9, "Ge 4s": 3, "Ge 4p": 1, "the rest": 15}, "shares_of_the_highest_filled_state_percent": {"O 2p": 58, "Tl 6s": 34, "Tl 6p": 3, "As 4s": 1, "Ge 4p": 1, "As 4p": 1, "the rest": 2}, "shares_of_the_lowest_empty_state_percent": {"Tl 6p": 53, "As 4p": 20, "O 2p": 7, "Ge 4s": 2, "Ge 4p": 1, "the rest": 15}}, "structure": {"cell": {"a": 6.508, "b": 5.436, "c": 7.288, "beta": 105.1}, "sites": [["Tl", "2e", 0.2313, 0.25, 0.0229], ["Ge", "2e", 0.7981, 0.25, 0.3142], ["As", "2e", 0.2693, 0.25, 0.5064], ["O", "2e", 0.0015, 0.25, 0.5345], ["O", "2e", 0.8803, 0.25, 0.1115], ["O", "4f", 0.3676, 0.0068, 0.6697]], "relaxed_in": "r²SCAN+rVV10", "starting_structure": "a calculated one from the Alexandria database"}, "ground_state": {"method": "r²SCAN+rVV10", "program": "our DFT code", "energy_above_hull_meV_per_atom": 99, "magnetic_order": "none"}, "run_times": {"this_property": ["Our DFT code, r²SCAN+rVV10 single point with density of states (14 atoms, 80 k-points, 720-point k-mesh for the density of states): 64 s on 16 vCPUs (Intel Xeon)."]}}